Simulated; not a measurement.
{"formula": "Mg30CoFeO32", "space_group": "P4/mmm", "property": "effective masses", "method": {"name": "r²SCAN+U without spin–orbit coupling or phonons, as the bare bands' conductivity masses, averaged over each edge's carriers at 300 K", "program": "The DFT code and BoltzTraP2 26.3.1"}, "notes": ["A carrier's mass is the harmonic mean over directions.", "The distance to the next band is the least at one k-point, among the states within 0.1 eV of the edge.", "A density-of-states mass is that of one band with both spins which would hold as many carriers.", "The moments are held in their order, which a real crystal may have lost at 300 K. Another order, even of nearly the same energy, can halve or double a heavy mass.", "Values are capped at 50 mₑ. A heavier mass is only rough, and the interpolation's noise can make it far too light.", "The calculated cell is nearly 32 copies of a smaller one. That folds the bands, so the next band can be the same one, brought from another wavevector.", "These masses can depend strongly on the U, and with the same U two codes differed by a quarter in one of our tests. Real carriers in such a crystal may hop as small polarons, which are left out.", "The remaining notes are on the crystal's structure and ground state.", "In our tests on oxides, the gap in r²SCAN with a U missed measured ones by 0.5 eV on average, and was about as often too wide as too narrow.", "r²SCAN+U can choose the wrong magnetic order, or give one to a crystal that really has none."], "caution": "Some of these results are doubtful; see the notes after them.", "values": {"electron_mass_mₑ": "over 50", "electron_masses_by_direction_mₑ": {"in the ab plane": "over 50", "along c": "over 50"}, "electron_density_of_states_mass_mₑ": 12, "effective_density_of_conduction_states_at_300_K_per_cm3": 1e+21, "distance_to_the_next_conduction_band_of_its_spin_eV": 1.05, "distance_to_the_conduction_bottom_of_the_other_spin_eV": 0.8, "hole_mass_mₑ": "over 50", "hole_masses_by_direction_mₑ": {"in the ab plane": "over 50", "along c": 33}, "hole_density_of_states_mass_mₑ": 11, "effective_density_of_valence_states_at_300_K_per_cm3": 8.9e+20, "distance_to_the_next_valence_band_of_its_spin_eV": 1.2, "distance_to_the_valence_top_of_the_other_spin_eV": 0.99}, "structure": {"cell": {"a": 8.42, "c": 8.429}, "sites": [["Mg", "1a", 0, 0, 0], ["Mg", "1b", 0, 0, 0.5], ["Mg", "2e", 0, 0.5, 0.5], ["Mg", "2f", 0, 0.5, 0], ["Mg", "4j", 0.2503, 0.2503, 0], ["Mg", "4k", 0.2494, 0.2494, 0.5], ["Mg", "8s", 0.2501, 0, 0.2498], ["Mg", "8t", 0.25, 0.5, 0.2493], ["Co", "1c", 0.5, 0.5, 0], ["Fe", "1d", 0.5, 0.5, 0.5], ["O", "2g", 0, 0, 0.2501], ["O", "2h", 0.5, 0.5, 0.2459], ["O", "4i", 0, 0.5, 0.2501], ["O", "4l", 0.2496, 0, 0], ["O", "4m", 0.2497, 0, 0.5], ["O", "4n", 0.2459, 0.5, 0], ["O", "4o", 0.2466, 0.5, 0.5], ["O", "8r", 0.2504, 0.2504, 0.2501]], "relaxed_in": "r²SCAN+U (U = 2.3 eV on Co and 2.5 eV on Fe)", "starting_structure": "a calculated one from the Materials Project"}, "ground_state": {"method": "r²SCAN+U", "program": "dft", "energy_above_hull_meV_per_atom": 6, "magnetic_order": "ferrimagnetic", "kind_of_order_is_decided_in_this_method": false}, "notes_on_the_results": {"notes": ["Electrons: 3400 mₑ in the ab plane and 57 along c, with a harmonic mean of 160. Their density-of-states mass, that of one band with both spins which would hold as many carriers as all their valleys do, is 11.8 mₑ. At the edge's own wavevector, the next band of its spin lies 1.30 eV higher. Among the states within 0.1 eV of the edge, that vertical distance falls to about 1.05 eV. The other spin's edge lies about 0.80 eV higher.", "Holes: 1200 mₑ in the ab plane and 32.9 along c, with a harmonic mean of 93. Their density-of-states mass, that of one band with both spins which would hold as many carriers as all their valleys do, is 10.8 mₑ. At the edge's own wavevector, the next band of its spin lies 1.37 eV lower. Among the states within 0.1 eV of the edge, that vertical distance falls to about 1.20 eV. The other spin's edge lies about 0.99 eV lower.", "The remaining notes are on the crystal's structure and ground state.", "The lowest calculated mixture of competing phases rests on the fitted energy of Co, with which that metal's compounds are usually off by 0.1 eV for each of its atoms, and seldom by over 0.3. Alloys and other metal-rich compounds of Co are left out in r²SCAN+U, and one of them might lower the mixture.", "The magnetic order is undecided, since the lowest states are too close to rank with confidence."], "on_the_method": {"known_error": "We have no test on magnets or on bands as narrow as its electrons' and holes', whose masses depend strongly on the functional and the U, and whose real carriers often hop as small polarons."}}, "run_times": {"this_property": ["r²SCAN+U single point with band energies, 6 runs (64 atoms, 96 k-points, spin-polarised): from 1.9 min (bands at 45 k-points) to 5.6 min (bands at 160 k-points) on 16 vCPUs (Intel Xeon), summing to 22 min.", "BoltzTraP2, band interpolation and Boltzmann transport (64 atoms, 2 bands, 37 irreducible k-points): 3 s on 4 vCPUs (Intel Xeon).", "Together these used 5.8 vCPU-hours."]}}